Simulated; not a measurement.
{"formula": "Sc4AuInC2", "space_group": "P-6m2", "property": "a calculation that gave no result", "of": {"calculation": "magnetocrystalline anisotropy", "settings": {"functional": "r2SCAN", "self-consistent": false}}, "method": {"name": "magnetocrystalline anisotropy, for the crystal as relaxed in r²SCAN", "program": "dft"}, "caution": "The crystal's structure or ground state is in some doubt; see the notes after the results.", "structure": {"cell": {"a": 3.375, "c": 14.304}, "sites": [["Sc", "2g", 0, 0, 0.3213], ["Sc", "2h", "1/3", "2/3", 0.1517], ["Au", "1a", 0, 0, 0], ["In", "1d", "1/3", "2/3", 0.5], ["C", "2i", "2/3", "1/3", 0.2346]], "relaxed_in": "r²SCAN", "starting_structure": "a calculated one from the Open Quantum Materials Database"}, "ground_state": {"method": "r²SCAN", "program": "dft", "energy_above_hull_meV_per_atom": 61, "magnetic_order": "ferromagnetic", "kind_of_order_is_decided_in_this_method": false}, "notes_on_the_results": {"notes": ["The anisotropy is not settled, since the spins' response to spin–orbit coupling could not be solved.", "The remaining notes are on the crystal's structure and ground state.", "The magnetic order is undecided, since a rougher run with opposed spins, which are slight within the atomic spheres, ended near or below parallel spins and wasn't followed up. DFT often gives a metal weak moments that the real one lacks, so this one's may not be real."]}, "run_times": {"this_calculation": ["r²SCAN single point with force-theorem magnetic anisotropy, stopped by an error (8 atoms, 363 k-points, spin-polarised): 21 s on 16 vCPUs (AMD EPYC)."]}}